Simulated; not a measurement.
{"formula": "Y8C3S", "space_group": "R-3m", "property": "magnetic ordering temperature, exchange couplings and magnons", "method": {"name": "r²SCAN linear response, with a classical Monte Carlo", "program": "The DFT code and UppASD 6.0.2"}, "notes": ["The spins are turned slightly, with all the electrons free to relax, and the energy is mapped on E = −Σ J e·e over pairs of unit vectors, so a positive J favours parallel spins.", "The response is on a k-mesh of 343 points, with 132 empty bands and a smearing of 0.1 eV.", "The model leaves out anisotropy, which can hold a collinear order against a small gain.", "The Curie–Weiss temperature is much rougher than an ordering temperature, and can have the wrong sign where couplings compete.", "A coupling's neighbours are the number of such pairs that an atom of its first site has, on average.", "An element's sites are numbered as they come in the structure."], "caution": "Some of these results are doubtful; see the notes after them.", "structure": {"cell": {"a": 7.353, "c": 18.322}, "sites": [["Y", "6c", 0, 0, 0.2398], ["Y", "18h", 0.1549, 0.8451, 0.0905], ["C", "9d", 0.5, 0, 0.5], ["S", "3b", 0, 0, 0.5]], "relaxed_in": "r²SCAN+rVV10", "starting_structure": "a calculated one from the Alexandria database"}, "values": {"curie_temperature_K": null, "mean_field_temperature_K": null, "curie_weiss_temperature_K": 65, "model_keeps_the_order": false, "magnon_bandwidth_meV": null, "mean_spins_with_what_they_induce_μB": {"Y1": 0.17, "Y2": 0.29}, "chief_couplings": [{"pair": "Y1–Y2", "distance_Å": 3.37, "neighbours": 3, "J_meV": 1.68}, {"pair": "Y1–Y2", "distance_Å": 3.68, "neighbours": 6, "J_meV": 0.87}, {"pair": "Y2–Y2", "distance_Å": 3.42, "neighbours": 2, "J_meV": 4.54}, {"pair": "Y2–Y2", "distance_Å": 3.6, "neighbours": 2, "J_meV": 2.5}, {"pair": "Y2–Y2", "distance_Å": 3.86, "neighbours": 2, "J_meV": 0.55}, {"pair": "Y2–Y2", "distance_Å": 3.94, "neighbours": 2, "J_meV": 0.11}, {"pair": "Y2–Y2", "distance_Å": 4.96, "neighbours": 2, "J_meV": 1.77}, {"pair": "Y2–Y2", "distance_Å": 5.16, "neighbours": 1, "J_meV": -1.97}, {"pair": "Y2–Y2", "distance_Å": 5.51, "neighbours": 2, "J_meV": -0.83}]}, "ground_state": {"method": "r²SCAN+rVV10", "program": "dft", "energy_above_hull_meV_per_atom": 49, "magnetic_order": "ferromagnetic", "kind_of_order_is_decided_in_this_method": false}, "notes_on_the_results": {"notes": ["No d or f shell in it has a moment of over 0.25 μB, so the model takes the atoms with the largest moments for its spins. Such moments needn't act as rigid spins, so its temperatures may be far off.", "In this calculation it is a metal.", "All of one atom's couplings add up to: Y1 +8.29, Y2 +18.4 meV. The model fades them out between 7 and 14 Å, and each sum is of the faded ones, though the chief couplings are given whole.", "Cooled in UppASD, the model ends in another collinear order, 2.2 meV per spin below this order. That gain is 21.7% of the cooled state's energy. In that state the Y2–Y2 pairs at 5.16 Å that are parallel in this order have a mean cosine of −1.00, and the Y2–Y2 pairs at 5.51 Å that are parallel in this order have a mean cosine of −1.00.", "In a classical Monte Carlo (UppASD) the cooled state orders at 52 K, against 82 K in mean field. Since that state isn't the collinear order that was calculated, neither of its temperatures is given as a value. Couplings from small turns may not hold so far from the calculated order, so they suggest only that turning some spins would lower it. Moments this small change their size as they turn, which the model leaves out, so the temperatures may be wrong by a factor of two or more.", "The remaining notes are on the crystal's structure and ground state.", "The magnetic order is undecided, since the lowest states are too close to rank with confidence. DFT often gives a metal weak moments that the real one lacks, so this one's may not be real."]}, "run_times": {"this_property": ["r²SCAN single point (12 atoms, 4×4×4 k-mesh, spin-polarised, light settings): 17 s on 4 vCPUs (AMD EPYC).", "r²SCAN single point with exchange couplings (12 atoms, 7×7×7 k-mesh, spin-polarised): 71 min on 16 vCPUs (AMD EPYC).", "UppASD, classical Heisenberg Monte Carlo temperature scan with the model's ground state (8 spins and 1,280 couplings per cell, supercells of some thousands of spins): 44 s on 16 vCPUs (AMD EPYC).", "Together these used 19 vCPU-hours."]}}